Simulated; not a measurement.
{"formula": "Hf3N4", "space_group": "C2/m", "property": "point defect", "of": {"defect": "interstitial N"}, "method": {"name": "DD-RSH-CAM supercell at one k-point, with the atoms held where r²SCAN left them after a search in PBEsol, and corrected for its size", "program": "VASP 6.6.1, with our DFT code for the band gap and the permittivities, and pydefect 0.10.1 for the correction"}, "notes": ["Charges from +3 to −3 were calculated, in a supercell of 63 atoms whose images lie 9.6 Å apart. There, at one mean-value k-point, away from Γ, VASP relaxed 28 defect structures with PBEsol, and then, with r²SCAN, the best at each charge that the defect held. A relaxation stops, often at its first step in the second functional, once it is predicted to gain under 4 meV more in the first or 8 meV in the second, and that gain is counted. One that runs out of steps may have up to 50 meV left. The size correction (after Kumagai and Oba) uses a static permittivity of 31 to 64 by axis.", "The search stops at a charge of +3, though the defect has more electrons to lose. So a level may be missing where the Fermi level is low.", "Each charge's spin was chosen at a k-point that splits degenerate levels, and in PBEsol unless another came close there, so a higher one may be the true one. Only its likeliest places were calculated, so a lower one may have been missed. Only the nearest neighbours are listed, so longer bonds may be left out.", "The remaining notes are on the crystal's structure and ground state.", "The gap in r²SCAN is typically 20 to 30% too narrow, by our tests."], "caution": "Some of these results are doubtful; see the notes after them.", "values": {"host_band_gap_eV": 1.99, "stable_charges": null, "transition_levels": [{"charges": "+3/+2", "above_valence_band_eV": 0.59, "below_conduction_band_eV": 1.4}, {"charges": "+2/0", "above_valence_band_eV": null, "below_conduction_band_eV": null}, {"charges": "0/-1", "above_valence_band_eV": 1.96, "below_conduction_band_eV": 0.03}]}, "structure": {"cell": {"a": 10.579, "b": 3.201, "c": 5.631, "beta": 105.48}, "sites": [["Hf", "2a", 0, 0, 0], ["Hf", "4i", 0.2272, 0, 0.7262], ["N", "4i", 0.1547, 0, 0.3401], ["N", "4i", 0.3799, 0, 0.1098]], "relaxed_in": "r²SCAN", "starting_structure": "a calculated one from the Open Quantum Materials Database"}, "ground_state": {"method": "r²SCAN", "program": "our DFT code", "energy_above_hull_meV_per_atom": 0, "magnetic_order": "none"}, "notes_on_the_results": {"notes": ["VASP then ran DD-RSH-CAM on six of the defect's structures and on the perfect cell, with the atoms held. Those are the states that were stable in r²SCAN or might become so, and the hybrid hasn't tested any other charge. The valence-band top is the perfect cell's highest level, moved by r²SCAN's step from its k-point to the true top, and the gap of 2.0 eV is DD-RSH-CAM's by our DFT code. These values leave out spin–orbit coupling, which hardly changes the ground state's gap. DD-RSH-CAM's share of exact exchange falls from 100% at short range to 12% at long range, which is the inverse of the crystal's electronic permittivity, and is half way between at 0.3 Å. Where a band edge is made of d levels whose shell isn't full, DD-RSH-CAM's gap can be far too wide: by 1 to 3 eV in the monoxides from MnO to NiO (Liu et al., 2020, J. Phys.: Condens. Matter 32, 015502). In our tests it is 0.7 eV too wide in TiO₂, whose shell is empty, and in LiCoO₂, whose cobalt has no moment, it is 6.5 eV where HSE06 gives 4.2.", "At a charge of +1 it was run only without spin, between two states that have spin. So a lower state there may have been missed, and the level that skips it isn't settled.", "As the Fermi level rises through the gap, the defect's charge seems to go from +3 to +2, then 0, then −1. (+3/+2) lies 0.59 eV above the valence-band top and 1.40 eV below the conduction-band bottom. (+2/0) isn't settled, and came out 1.04 eV above the valence-band top and 0.95 eV below the conduction-band bottom. It takes more than one electron at once, but there the charge +1 lies 0.02 eV higher, so near that a negative U isn't shown. (0/−1) lies 1.96 eV above the valence-band top and 0.03 eV below the conduction-band bottom.", "Counting from the valence-band top, the study from r²SCAN's energies, in HSE06's gap of 1.9 eV, has (+3/+2) at 0.38 eV; (+2/+1) at 0.87 eV; (+1/0) at 0.92 eV; (0/−1) at 1.82 eV. That puts (+3/+2) 1.51 eV, (+2/+1) 1.01 eV, (+1/0) 0.96 eV and (0/−1) 0.06 eV below HSE06's conduction-band bottom.", "At a charge of −1, it has 1 N at 1.38 Å. At a charge of 0, with one unpaired electron and 63% of the atoms' spin on one N, it has 1 N at 1.39 Å. At a charge of +2, with one unpaired electron and 67% of the atoms' spin on two N, it has 1 N at 1.20 Å. At a charge of +3, it has 2 N at 1.32 to 1.39 Å.", "At a charge of +3, DD-RSH-CAM leaves a force of 2.2 eV/Å, net of any in the perfect cell, on an atom, so that state might gain up to some tenths of an eV by relaxing.", "In r²SCAN another spin lay about as low at a charge of +1. The hybrid wasn't run with that spin, so such a charge may be more stable than it seems here.", "The level (0/−1) lies so near the conduction-band bottom that the charge −1 may not be stable."], "on_the_method": {"known_error": "This sort of defect wasn't checked systematically, but donors' levels deeper than 0.1 eV were 0.4 eV from measured ones on average, and anion vacancies' 0.2 eV."}}, "run_times": {"this_property": ["Our DFT code, r²SCAN DFPT permittivity and Born charges with their ground state (7 atoms, 240 k-points, further k-points of its own for the field's response): 51 s on 16 vCPUs (AMD EPYC).", "Our DFT code, RPA@r²SCAN dielectric matrix at one q-point with its ground state (7 atoms, 9 k-points, 825 empty bands, 150 eV screening cutoff): 14 s on 4 vCPUs (Intel Xeon).", "Our DFT code, DD-RSH-CAM single point (7 atoms, 196 k-points): 84 s on 16 vCPUs (Intel Xeon).", "Our DFT code, DD-RSH-CAM's screened stand-in single point with band energies (7 atoms, 196 k-points, bands at 4 k-points): 80 s on 16 vCPUs (Intel Xeon).", "Our DFT code, r²SCAN single point (7 atoms, 108 k-points): 7 s on 4 vCPUs (Intel Xeon).", "Our DFT code, HSE06 single point with band energies (7 atoms, 196 k-points, bands at 4 k-points): 2.3 min on 16 vCPUs (Intel Xeon).", "Our DFT code, r²SCAN single point with band energies (7 atoms, 225 k-points, bands at 4 k-points): 10 s on 4 vCPUs (Intel Xeon).", "Our DFT code, r²SCAN DFPT Γ-point phonons, permittivity and Born charges with their ground state (7 atoms, 240 k-points, further k-points of its own for the field's response): 59 s on 16 vCPUs (AMD EPYC).", "pydefect, finite-size charge corrections, 38 runs: 2 to 5 s each on 4 vCPUs, summing to 1.8 min.", "Its runs, timed or not, include those on the perfect crystal, and the semilocal search for the defect's structures."]}}